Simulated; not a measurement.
{"series": "Core levels after adsorption of the methylaluminium chlorides on AlN(0001), with NH₂ on three in four of the top Al atoms and NH₃ on the rest", "what_changes": "the number of Cl", "about": "These values are gathered from the members' own records, and the series may have further members that aren't given here. A pair of members is compared in the methods that have both. The methods disagree on it if two put it in opposite orders, each by more than any stated margin, and it's otherwise too close to tell if one is within that margin. Signs are counted likewise. A percentage is null where the mean size is within the margin. Agreement between methods doesn't show that they're right.", "quantities": [{"quantity": "Al 2p3/2 binding energy from the clean face's vacuum level, in eV", "methods_and_checks": ["Plane-wave PAW DFT in VASP 6.6.1, as the difference of total energies with and without a core hole, corrected on a surface for the hole's periodic images. Each functional takes the same structure, which r²SCAN+rVV10 in our DFT code relaxed, mostly from a learned potential's proposal. Each element's binding energies are tied to one measured line, so the functionals' agreement on their size shows little, and it's their changes between members that test them. The runs have a frozen core, and on our test molecules r²SCAN's 2p shifts of Al, Si, P and S were on average 6 to 7% larger than all-electron PySCF's, by up to 0.6 eV, and some metals' were off by as large a share or more. A small shift whose initial- and final-state parts nearly cancel can be off by a larger one. A member with unlike atoms of an element gives the sort that its note names. Unless the quantity names an element, that atom can be of another element from one member to the next, as the one that binds comes first. Outside metals each face has its own zero, its vacuum level, so a change of binding energy between faces includes that of their potentials, and spectra wouldn't show it as it stands. Members can differ in their site and coverage, and their own records have the known errors."], "members": [{"member": "AlMe3", "note": "2p3/2 of Al in AlMe3, bonded to 3 C, and to N of the surface; its own record has a doubt; its sort is unchecked against measurements", "r²SCAN": 76.28, "HSE06": 76.21, "PBEsol": 76.22}, {"member": "AlMe2Cl", "note": "2p3/2 of Al in AlMe2Cl, bonded to 2 C and Cl, and to N of the surface; its own record has a doubt; its sort is unchecked against measurements", "r²SCAN": 77.09, "HSE06": 77.02, "PBEsol": 76.99}, {"member": "AlCl3", "note": "2p3/2 of Al in AlCl3, bonded to 3 Cl, and to 3 N of the surface; its own record has a doubt; its sort is unchecked against measurements", "r²SCAN": 77.63, "HSE06": 77.54, "PBEsol": 77.39}], "agreement": {"margin": 0.1, "all methods": {"on_each_member's_sign": {"agree": 3, "disagree": 0}, "on_each_pair's_order": {"agree": 3, "disagree": 0}}, "HSE06 against r²SCAN": {"on_each_member's_sign": {"agree": 3, "disagree": 0}, "on_each_pair's_order": {"agree": 3, "disagree": 0}, "mean_difference": -0.0767, "mean_absolute_difference_as_percent_of_the_mean_size": 0.1, "mean_absolute_difference_in_changes_between_members_as_percent_of_their_mean_size": 1.5}, "PBEsol against r²SCAN": {"on_each_member's_sign": {"agree": 3, "disagree": 0}, "on_each_pair's_order": {"agree": 3, "disagree": 0}, "mean_difference": -0.133, "mean_absolute_difference_as_percent_of_the_mean_size": 0.2, "mean_absolute_difference_in_changes_between_members_as_percent_of_their_mean_size": 13.3}}}, {"quantity": "shift of the named atom's line from the free molecule's, in eV", "methods_and_checks": ["Plane-wave PAW DFT in VASP 6.6.1, as the difference of total energies with and without a core hole, corrected on a surface for the hole's periodic images. Each functional takes the same structure, which r²SCAN+rVV10 in our DFT code relaxed, mostly from a learned potential's proposal. Each element's binding energies are tied to one measured line, so the functionals' agreement on their size shows little, and it's their changes between members that test them. The runs have a frozen core, and on our test molecules r²SCAN's 2p shifts of Al, Si, P and S were on average 6 to 7% larger than all-electron PySCF's, by up to 0.6 eV, and some metals' were off by as large a share or more. A small shift whose initial- and final-state parts nearly cancel can be off by a larger one. A member with unlike atoms of an element gives the sort that its note names. Unless the quantity names an element, that atom can be of another element from one member to the next, as the one that binds comes first. Outside metals each face has its own zero, its vacuum level, so a change of binding energy between faces includes that of their potentials, and spectra wouldn't show it as it stands. Members can differ in their site and coverage, and their own records have the known errors."], "members": [{"member": "AlMe3", "note": "2p3/2 of Al in AlMe3, bonded to 3 C, and to N of the surface; counted from free AlMe3's Al bonded to 3 C; its own record has a doubt; its sort is unchecked against measurements", "r²SCAN": -3.06, "HSE06": -3.09, "PBEsol": -3.1}, {"member": "AlMe2Cl", "note": "2p3/2 of Al in AlMe2Cl, bonded to 2 C and Cl, and to N of the surface; counted from free AlMe2Cl's Al bonded to 2 C and Cl; its own record has a doubt; its sort is unchecked against measurements", "r²SCAN": -3.37, "HSE06": -3.41, "PBEsol": -3.38}, {"member": "AlCl3", "note": "2p3/2 of Al in AlCl3, bonded to 3 Cl, and to 3 N of the surface; counted from free AlCl3's Al bonded to 3 Cl; its own record has a doubt; its sort is unchecked against measurements", "r²SCAN": -5.01, "HSE06": -5.1, "PBEsol": -5.02}], "agreement": {"margin": 0.1, "all methods": {"on_each_member's_sign": {"agree": 3, "disagree": 0}, "on_each_pair's_order": {"agree": 3, "disagree": 0}}, "HSE06 against r²SCAN": {"on_each_member's_sign": {"agree": 3, "disagree": 0}, "on_each_pair's_order": {"agree": 3, "disagree": 0}, "mean_difference": -0.0533, "mean_absolute_difference_as_percent_of_the_mean_size": 1.4, "mean_absolute_difference_in_changes_between_members_as_percent_of_their_mean_size": 3.1}, "PBEsol against r²SCAN": {"on_each_member's_sign": {"agree": 3, "disagree": 0}, "on_each_pair's_order": {"agree": 3, "disagree": 0}, "mean_difference": -0.02, "mean_absolute_difference_as_percent_of_the_mean_size": 0.5, "mean_absolute_difference_in_changes_between_members_as_percent_of_their_mean_size": 1.5}}}, {"quantity": "C 1s binding energy from the clean face's vacuum level, in eV", "methods_and_checks": ["Plane-wave PAW DFT in VASP 6.6.1, as the difference of total energies with and without a core hole, corrected on a surface for the hole's periodic images. Each functional takes the same structure, which r²SCAN+rVV10 in our DFT code relaxed, mostly from a learned potential's proposal. Each element's binding energies are tied to one measured line, so the functionals' agreement on their size shows little, and it's their changes between members that test them. The runs have a frozen core, and on our test molecules r²SCAN's 2p shifts of Al, Si, P and S were on average 6 to 7% larger than all-electron PySCF's, by up to 0.6 eV, and some metals' were off by as large a share or more. A small shift whose initial- and final-state parts nearly cancel can be off by a larger one. A member with unlike atoms of an element gives the sort that its note names. Unless the quantity names an element, that atom can be of another element from one member to the next, as the one that binds comes first. Outside metals each face has its own zero, its vacuum level, so a change of binding energy between faces includes that of their potentials, and spectra wouldn't show it as it stands. Members can differ in their site and coverage, and their own records have the known errors."], "members": [{"member": "AlMe3", "note": "1s of C in AlMe3, bonded to 3 H and Al; its own record has a doubt; its sort is unchecked against measurements", "r²SCAN": 287.02, "HSE06": 287.03, "PBEsol": 287.12}, {"member": "AlMe2Cl", "note": "1s of C in AlMe2Cl, bonded to 3 H and Al; its own record has a doubt; its sort is unchecked against measurements", "r²SCAN": 287.07, "HSE06": 287.09, "PBEsol": 287.19}], "agreement": {"margin": 0.1, "all methods": {"on_each_member's_sign": {"agree": 2, "disagree": 0}, "on_each_pair's_order": {"agree": 0, "disagree": 0, "too_close_to_tell": 1}}, "HSE06 against r²SCAN": {"on_each_member's_sign": {"agree": 2, "disagree": 0}, "on_each_pair's_order": {"agree": 0, "disagree": 0, "too_close_to_tell": 1}, "mean_difference": 0.015, "mean_absolute_difference_as_percent_of_the_mean_size": 0.0, "mean_absolute_difference_in_changes_between_members_as_percent_of_their_mean_size": null}, "PBEsol against r²SCAN": {"on_each_member's_sign": {"agree": 2, "disagree": 0}, "on_each_pair's_order": {"agree": 0, "disagree": 0, "too_close_to_tell": 1}, "mean_difference": 0.11, "mean_absolute_difference_as_percent_of_the_mean_size": 0.0, "mean_absolute_difference_in_changes_between_members_as_percent_of_their_mean_size": null}}}, {"quantity": "shift from the substrate's own line, of a surface atom that the species has changed, in eV", "methods_and_checks": ["Plane-wave PAW DFT in VASP 6.6.1, as the difference of total energies with and without a core hole, corrected on a surface for the hole's periodic images. Each functional takes the same structure, which r²SCAN+rVV10 in our DFT code relaxed, mostly from a learned potential's proposal. Each element's binding energies are tied to one measured line, so the functionals' agreement on their size shows little, and it's their changes between members that test them. The runs have a frozen core, and on our test molecules r²SCAN's 2p shifts of Al, Si, P and S were on average 6 to 7% larger than all-electron PySCF's, by up to 0.6 eV, and some metals' were off by as large a share or more. A small shift whose initial- and final-state parts nearly cancel can be off by a larger one. A member with unlike atoms of an element gives the sort that its note names. Unless the quantity names an element, that atom can be of another element from one member to the next, as the one that binds comes first. Outside metals each face has its own zero, its vacuum level, so a change of binding energy between faces includes that of their potentials, and spectra wouldn't show it as it stands. Members can differ in their site and coverage, and their own records have the known errors."], "members": [{"member": "AlMe3", "note": "1s of surface N bonded to 2 H and Al, and to Al of the species; its own record has a doubt; its sort is unchecked against measurements. Its polar slab has a field that, by a PBEsol test of one ending, lowers the top's lines against the substrate's own by roughly 0.55 eV, which can be most of a shift.", "r²SCAN": 1.26, "HSE06": 1.21, "PBEsol": 1.11}, {"member": "AlMe2Cl", "note": "1s of surface N bonded to 2 H and Al, and to Al of the species; its own record has a doubt; its sort is unchecked against measurements. Its polar slab has a field that, by a PBEsol test of one ending, lowers the top's lines against the substrate's own by roughly 0.55 eV, which can be most of a shift.", "r²SCAN": 1.36, "HSE06": 1.32, "PBEsol": 1.2}, {"member": "AlCl3", "note": "1s of surface N bonded to 2 H and Al, and to Al of the species; its own record has a doubt; its sort is unchecked against measurements. Its polar slab has a field that, by a PBEsol test of one ending, lowers the top's lines against the substrate's own by roughly 0.55 eV, which can be most of a shift.", "r²SCAN": 1.25, "HSE06": 1.19, "PBEsol": 1.11}], "agreement": {"margin": 0.1, "all methods": {"on_each_member's_sign": {"agree": 3, "disagree": 0}, "on_each_pair's_order": {"agree": 0, "disagree": 0, "too_close_to_tell": 3}}, "HSE06 against r²SCAN": {"on_each_member's_sign": {"agree": 3, "disagree": 0}, "on_each_pair's_order": {"agree": 1, "disagree": 0, "too_close_to_tell": 2}, "mean_difference": -0.05, "mean_absolute_difference_as_percent_of_the_mean_size": 3.9, "mean_absolute_difference_in_changes_between_members_as_percent_of_their_mean_size": null}, "PBEsol against r²SCAN": {"on_each_member's_sign": {"agree": 3, "disagree": 0}, "on_each_pair's_order": {"agree": 0, "disagree": 0, "too_close_to_tell": 3}, "mean_difference": -0.15, "mean_absolute_difference_as_percent_of_the_mean_size": 11.6, "mean_absolute_difference_in_changes_between_members_as_percent_of_their_mean_size": null}}}, {"quantity": "Cl 2p3/2 binding energy from the clean face's vacuum level, in eV", "methods_and_checks": ["Plane-wave PAW DFT in VASP 6.6.1, as the difference of total energies with and without a core hole, corrected on a surface for the hole's periodic images. Each functional takes the same structure, which r²SCAN+rVV10 in our DFT code relaxed, mostly from a learned potential's proposal. Each element's binding energies are tied to one measured line, so the functionals' agreement on their size shows little, and it's their changes between members that test them. The runs have a frozen core, and on our test molecules r²SCAN's 2p shifts of Al, Si, P and S were on average 6 to 7% larger than all-electron PySCF's, by up to 0.6 eV, and some metals' were off by as large a share or more. A small shift whose initial- and final-state parts nearly cancel can be off by a larger one. A member with unlike atoms of an element gives the sort that its note names. Unless the quantity names an element, that atom can be of another element from one member to the next, as the one that binds comes first. Outside metals each face has its own zero, its vacuum level, so a change of binding energy between faces includes that of their potentials, and spectra wouldn't show it as it stands. Members can differ in their site and coverage, and their own records have the known errors."], "members": [{"member": "AlMe2Cl", "note": "2p3/2 of Cl in AlMe2Cl, bonded to Al; its own record has a doubt; its sort is unchecked against measurements", "r²SCAN": 202.45, "HSE06": 202.41, "PBEsol": 202.49}, {"member": "AlCl3", "note": "2p3/2 of Cl in AlCl3, bonded to Al; its own record has a doubt; its sort is unchecked against measurements", "r²SCAN": 201.35, "HSE06": 201.29, "PBEsol": 201.48}], "agreement": {"margin": 0.1, "all methods": {"on_each_member's_sign": {"agree": 2, "disagree": 0}, "on_each_pair's_order": {"agree": 1, "disagree": 0}}, "HSE06 against r²SCAN": {"on_each_member's_sign": {"agree": 2, "disagree": 0}, "on_each_pair's_order": {"agree": 1, "disagree": 0}, "mean_difference": -0.05, "mean_absolute_difference_as_percent_of_the_mean_size": 0.0, "mean_absolute_difference_in_changes_between_members_as_percent_of_their_mean_size": 1.8}, "PBEsol against r²SCAN": {"on_each_member's_sign": {"agree": 2, "disagree": 0}, "on_each_pair's_order": {"agree": 1, "disagree": 0}, "mean_difference": 0.085, "mean_absolute_difference_as_percent_of_the_mean_size": 0.0, "mean_absolute_difference_in_changes_between_members_as_percent_of_their_mean_size": 8.2}}}]}